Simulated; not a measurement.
{"formula": "TiCoPtZn", "space_group": "F-43m", "property": "relaxed structure and formation energy", "method": {"name": "r²SCAN", "program": "dft", "known_error": "On magnetic metals in our tests, it missed measured formation enthalpies by 0.08 eV per atom and volumes by 2% on average. Its competing phases and elements may have used any of our builds. Put on one zero, their energies agreed within 0.13 meV per atom in nine of ten, but about one magnetic run in fifty ended in another state."}, "notes": ["A learned potential took the relaxation's first steps, and DFT finished it. No distortion of lower symmetry was looked for, except any that an order of spins or orbitals brings, so the crystal may be unstable against one.", "In our tests the cohesive energies of 22 transition metals missed by 0.4 eV per atom on average, and a compound carries its elements' errors in proportion.", "The states at the Fermi level are averaged over about 0.1 eV.", "Our list of phases has no other structure of this formula, so none was compared.", "r²SCAN puts the magnetic metals Cr, Fe and Co too low in energy beside many of their compounds, so one that has been made can seem unstable, most of all where that element is among its competing phases. In our tests, the formation energies of CoSb, Co₂P, Zr₂Co, HfCo₂, FeGe, FeSi and Cr₃Si lay about 0.1 to 0.2 eV per atom above measured ones, but those of Pt's alloys with Cr or Fe (CrPt₃, FePt, FePt₃ and Fe₃Pt) lay about as far below.", "r²SCAN can give a metal moments that are too large, or that the real one lacks, and can choose the wrong order."], "structure": {"cell": {"a": 6.036}, "sites": [["Ti", "4a", 0, 0, 0], ["Co", "4c", 0.25, 0.25, 0.25], ["Pt", "4d", 0.75, 0.75, 0.75], ["Zn", "4b", 0.5, 0.5, 0.5]], "relaxed_in": "r²SCAN", "before_relaxation": {"source": "a calculated one from the Alexandria database", "space_group": "F-43m", "cell": {"a": 6.061}, "sites": [["Ti", "4a", 0, 0, 0], ["Co", "4c", 0.25, 0.25, 0.25], ["Pt", "4d", 0.75, 0.75, 0.75], ["Zn", "4b", 0.5, 0.5, 0.5]]}}, "values": {"formation_energy_eV_per_atom": -0.639, "energy_above_hull_meV_per_atom": 0, "cohesive_energy_eV_per_atom": 4.78, "band_gap_eV": 0.0, "states_at_fermi_level_per_eV_per_atom": 0.32, "unenhanced_sommerfeld_coefficient_mJ_per_K2_per_mol_of_atoms": 0.75, "density_g_per_cm3": 11.09, "volume_Å3_per_atom": 13.75, "magnetic_order": "antiferromagnetic", "kind_of_order_is_decided_in_this_method": true, "net_moment_μB_per_formula_unit": 0.0, "formation_energy_with_spin_orbit_eV_per_atom": -0.633, "band_gap_with_spin_orbit_eV": 0.0, "states_at_fermi_level_with_spin_orbit_per_eV_per_atom": 0.32, "dimensions_of_bonding": 3, "is_polar": false, "nearest_neighbours_Å": {"Co–Zn": 2.61, "Ti–Co": 2.61, "Ti–Pt": 2.61}, "neighbours": {"Ti": "4 Co at 2.61 Å, 4 Pt at 2.61 Å and 6 Zn at 3.02 Å", "Co": "4 Ti at 2.61 Å, 4 Zn at 2.61 Å and 6 Pt at 3.02 Å", "Pt": "4 Ti at 2.61 Å, 4 Zn at 2.61 Å and 6 Co at 3.02 Å", "Zn": "4 Co at 2.61 Å, 4 Pt at 2.61 Å and 6 Ti at 3.02 Å"}, "lowest_mixture_of_other_formulas": [{"formula": "TiCo2Zn", "space_group": "Fm-3m", "share_of_atoms": 0.5, "formation_energy_eV_per_atom": -0.288, "structure_is_from": "the Materials Project"}, {"formula": "TiPt2Zn", "space_group": "I4/mmm", "share_of_atoms": 0.5, "formation_energy_eV_per_atom": -0.906, "structure_is_from": "our own calculations"}], "energy_above_that_mixture_meV_per_atom": -42}, "notes_on_the_results": {"notes": ["The values with spin–orbit coupling rest on a further run, with no atom moved and the spins started along c. All the others leave it out. The coupling's change in the states at the Fermi level is only rough, above all near a band's edge, since its tetrahedra aren't corrected for the bands' curvature.", "The hull is built from a list of measured and predicted phases of these elements, in the same method. Most of those were relaxed by a learned potential and then loosely by DFT, which in a few left the potential's cell as it was. Where a further search of such a phase's structure and magnetic order ended lower and lowers the hull, that result counts.", "The formation energy is relative to ω-Ti (lower in r²SCAN than its usual form), ferromagnetic fcc Co (lower in r²SCAN than its usual form), fcc Pt and hcp Zn."]}, "run_times": {"relaxation_and_ground_state": ["The learned potential PET-OMat, first guess at the structure, which DFT may not use (4 atoms): 10 s on 4 vCPUs (Intel Xeon).", "r²SCAN single point, 7 runs: from 6 s (4 atoms, 6×6×6 k-mesh, spin-polarised) to 51 s (8 atoms, 768 k-points, spin-polarised) on 4 vCPUs (Intel Xeon), summing to 2.4 min.", "r²SCAN single point (16 atoms, 256 k-points, spin-polarised, light settings): 9 s on 16 vCPUs (AMD EPYC).", "r²SCAN relaxation (4 atoms, 9×9×9 k-mesh, spin-polarised, 4 steps): 22 s on 4 vCPUs (Intel Xeon).", "r²SCAN relaxation (4 atoms, 16×16×16 k-mesh, spin-polarised, 4 steps): 17 s on 16 vCPUs (Intel Xeon).", "r²SCAN single point with band energies (8 atoms, 768 k-points, bands at 193 k-points, spin-polarised): 22 s on 16 vCPUs (Intel Xeon).", "r²SCAN single point with density of states (8 atoms, 245 k-points, 1,960-point k-mesh for the density of states, spin-polarised): 17 s on 16 vCPUs (Intel Xeon).", "r²SCAN+SOC single point with density of states (8 atoms, 245 k-points, 1,960-point k-mesh for the density of states): 31 s on 16 vCPUs (Intel Xeon).", "Together these used 37 vCPU-minutes."]}}